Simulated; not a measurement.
{"formula": "Ca2SnBr6", "space_group": "P-31m", "property": "one free layer's structure and bands, and the energy to peel it off the crystal", "method": {"name": "r²SCAN+rVV10, with HSE06 for the gap that is marked so", "program": "dft", "known_error": "In our tests its exfoliation energies lay within the wide scatter of measurements for three crystals and 35% under the one measurement for a fourth, the gaps of 11 monolayers were on average a fifth narrower than tunnelling spectra give on a substrate (which itself narrows them), and the ionisation energies of three dichalcogenides were within 0.15 eV of the usual values on a substrate, so that with the narrow gaps their affinities came out 0.4 to 0.6 eV too large, while wide-gap BN's ionisation energy was 1.5 eV too small. Those tests were all without HSE06."}, "notes": ["The layer's other figures leave out spin–orbit coupling.", "The shortest contact between the crystal's layers is Br–Br.", "The layer was relaxed with about 14 Å of vacuum between its images, keeping its symmetry, and wasn't tested for distortions or unstable vibrations. Its cell is converged to about 0.3% by its stress, with any steps made between relaxations in fixed cells.", "The space group and the ground state are the bulk crystal's, as are the sizes of the errors in the later notes, though their warnings about the method hold for the layer too.", "The remaining notes are on the crystal's structure and ground state.", "The gap of a halide in r²SCAN+rVV10 is typically 25 to 35% too narrow, by our tests."], "caution": "Some of these results are doubtful; see the notes after them.", "structure": {"free_layer": {"layer_group_in_its_standard_setting": "p-31m", "cell": {"a": 7.381, "b": 7.381, "gamma": 120.0}, "columns": ["element", "x", "y", "height_Å"], "atoms": [["Ca", 0.3333, 0.6667, 0.0], ["Ca", 0.6667, 0.3333, 0.0], ["Sn", 0.0, 0.0, 0.0], ["Br", 0.0, 0.3429, -1.586], ["Br", 0.3429, 0.0, -1.586], ["Br", 0.6571, 0.6571, -1.586], ["Br", 0.0, 0.6571, 1.586], ["Br", 0.3429, 0.3429, 1.586], ["Br", 0.6571, 0.0, 1.586]], "relaxed_in": "r²SCAN+rVV10"}, "bulk_crystal": {"cell": {"a": 7.381, "c": 6.247}, "sites": [["Ca", "2c", "1/3", "2/3", 0], ["Sn", "1a", 0, 0, 0], ["Br", "6k", 0.3425, 0, 0.2531]], "relaxed_in": "r²SCAN+rVV10", "starting_structure": "a calculated one from the Alexandria database"}}, "values": {"exfoliation_energy_meV_per_Å2": 10.2, "exfoliation_energy_meV_per_atom": 54, "exfoliation_energy_from_a_better_stacking_meV_per_Å2": 10.4, "layer_band_gap_eV": 3.76, "layer_gap_is_direct": null, "layer_least_direct_gap_eV": 3.8, "layer_least_direct_gap_at": "Γ", "layer_band_gap_hse06_eV": 4.24, "layer_band_gap_with_spin_orbit_eV": 3.68, "layer_ionisation_energy_eV": 6.76, "layer_electron_affinity_eV": 3.0, "layer_magnetic_order": "none", "layer_thickness_between_outermost_nuclei_Å": 3.17, "layer_strain_when_freed_percent": 0.0, "layer_spacing_in_the_crystal_Å": 6.25, "shortest_contact_between_layers_Å": 3.86}, "ground_state": {"method": "r²SCAN+rVV10", "program": "dft", "energy_above_hull_meV_per_atom": 14, "magnetic_order": "none"}, "notes_on_the_results": {"notes": ["By an estimate from runs of rigid layers, the crystal would gain 0.2 meV/Å² by sliding its layers to another stacking.", "The layer's gap comes out indirect, with its valence top at a point 0.4 of the way from Γ to M and its conduction bottom at Γ, but by under 0.1 eV, too little for the method to settle.", "In HSE06, by the DFT code, at the same positions and without spin–orbit coupling, the layer's gap is 4.24 eV, direct or nearly so. The crystal's gap in HSE06 is 3.88 eV.", "In the DFT code's r²SCAN+rVV10, the layer's gap is 3.68 eV with spin–orbit coupling and 3.76 eV without."]}, "run_times": {"this_property": ["r²SCAN+rVV10 single point, 9 runs (9 atoms): from 6 s (9 k-points, cell with vacuum) to 10 s (12 k-points, cell with vacuum) on 4 vCPUs, summing to 77 s.", "r²SCAN+rVV10 relaxation in a fixed cell, 2 runs (9 atoms, 9 k-points, cell with vacuum): 7 s (3 steps) and 21 s (4 steps) on 4 vCPUs.", "r²SCAN+rVV10 single point with band energies, 2 runs (9 atoms, 9 k-points, bands at 31 k-points, cell with vacuum): 12 to 13 s each on 16 vCPUs (Intel Xeon).", "r²SCAN+rVV10 single point with band energies, 2 runs (9 atoms, 9 k-points, bands at 19 k-points, cell with vacuum): 22 to 25 s each on 4 vCPUs (Intel Xeon).", "HSE06 single point with band energies (9 atoms, 12 k-points, bands at 2 k-points, cell with vacuum): 11 s on 32 vCPUs (AMD EPYC).", "HSE06 single point with band energies (9 atoms, 3×3×3 k-mesh, bands at 2 k-points): 11 s on 16 vCPUs (AMD EPYC).", "r²SCAN+rVV10+SOC single point with band energies (9 atoms, 12 k-points, bands at 10 k-points, cell with vacuum): 11 s on 16 vCPUs (AMD EPYC).", "Together these used 29 vCPU-minutes."]}}